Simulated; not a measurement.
{"subject": "A step of wet etching: the Si–Si bond of Si(OH)₃–SiH₃, attacked in water by water, with no further water molecules", "context": "The cluster is a free molecule that stands for one site of silicon, with no lattice to hold it. The etchant is met in rinses and every aqueous bath. Clusters and etchants are crossed systematically, so this needn't be a workable etch, and one step's rate isn't a film's etch rate.", "cluster_smiles": "O[Si:1](O)(O)[SiH3:2]", "etchant_smiles": "[OH2:3]", "numbered_atoms": "1 is the centre, 2 leaves it, and 3 or an atom like it attacks. Protons on N, O, S and halogens are free to move, so the names are of the starting forms.", "total_charge": 0, "method": {"search": "A learned potential (OrbMol-v2), with a correction for the solvent that we fitted to DFT, searched at random for the complexes, intermediates and saddles, with protons passing directly or by way of the other molecules. It kept only paths on which the named etchant breaks the named bond, though a water may bind the centre too, and which leave the cluster's other bonds whole. So an attack by another of the molecules, on another bond or on a capping group may be faster. Most of that search ran on a quicker network that we taught to copy the potential, which then refined the lowest. All structures are closed shells, so no path by way of radicals, or of the solid's own electrons and holes, was searched.", "structures_and_vibrations": "B3LYP-D4 in PySCF, in a C-PCM continuum of water with SMD's radii (but at least 2 Å for metals), then converged the lowest candidates, followed each saddle downhill to both its ends by relaxations in short steps, and gave the vibrations, by differences of its forces. Its basis is def2-SVP on H to F, and def2-TZVP on heavier atoms without the main groups' f functions, with diffuse functions on N, chalcogens and halogens. Every structure, vibration and energy here is from DFT or beyond. ", "energies": "Final energies are single points by PySCF, in the def2-TZVPD basis with density fitting, in SMD's continuum of water at 25 °C, with SMD18's radii for Br and I and at least 2 Å for each metal. Elements past Kr have def2's scalar-relativistic core potentials, and there is no other relativity, no spin–orbit coupling and no counterpoise correction. The second continuum is C-PCM, with 1.2 times the van der Waals radii (1.32 Å for H, and at least 2.4 Å for metals) and no surface tensions. The values in a vacuum are on the same structures. There most ions with two or more negative charges don't bind their last electrons, which only the basis holds in. CCSD(T) is a composite estimate of its basis limit in a vacuum, with ωB97M-V's solvation energy added: Hartree–Fock in quadruple zeta, MP2's correlation extrapolated from triple and quadruple zeta (both by PySCF), and Psi4's DLPNO-CCSD(T) less its local MP2 in triple zeta, with its normal cut-offs, but for a tight one on pairs and looser ones on triples. The bases are jun-cc-pV(n+d)Z for H, B to F and Al to Cl, cc-pwCVnZ for the d block, and aug-cc-pwCVnZ less its highest diffuse shell for the heavier p block, with core potentials from Cu on. The d block's outer cores and the heavier p block's d shells are correlated, and other cores are frozen. On 14 small reactions of ours, the local approximation was 0.014 eV (0.6% of their mean size) from canonical CCSD(T) on average, and at most 0.04 eV (3%), and bound every complex a little too weakly.", "charges_and_bond_orders": "Charges, Wiberg's bond orders (both in intrinsic atomic orbitals) and frontier levels are ωB97M-V's in SMD. Atoms are numbered by their lines in that point's own structure, and angles are in degrees.", "free_energies": "A free energy adds to each method's energy the zero-point and thermal terms of a rigid rotor and harmonic oscillator, with Grimme's free-rotor entropy for soft modes, at 1 mol/L. Each state is the lowest arrangement that was found for it, with no symmetry number or entropy of conformers, so values are for one bond. Changes of conformer and of hydrogen bonds, the moves of protons away from an intermediate's centre or within the reactants' and products' complexes, and a metal's uptake of water are all taken to be fast.", "barriers_and_rates": "The barrier is the largest rise in free energy along the path, from the separate reactants, their complex, or any intermediate that is reached before that rise's top. B3LYP-D4, with estimated thermal terms, judges which minima off the path are so reached. But where such a minimum seemed deep enough to raise the barrier, and its way in lay within about 30 kJ/mol of that top, ωB97M-V at 25 °C settles it for all methods. Every method's barrier is along the path that is lowest by ωB97M-V, which needn't be its own lowest. Rates are Eyring's, with no tunnelling or recrossing. The continuum is that of pure water at 25 °C at every temperature, which is a rough stand-in for a hot or concentrated bath, and its own entropy is counted in the energy. Bringing molecules together costs a gas's entropy here, so a barrier from the separate reactants probably grows too fast with temperature, by roughly 15 kJ/mol in 100 K, and these rates give no reliable activation energy."}, "known_errors": "These calculations missed their check against measurements, in every method. On 31 measured rates of molecules in water, ωB97M-V's barriers are 13 kJ/mol (17%) off on average, which is over a hundredfold in rate. It orders 49 of 53 clearly different pairs of molecules' rates rightly, but its differences are about as far off as the measured ones are large. Against 19 etch rates of Si, Ge and their compounds, each taken as one site's barrier, it's 27 kJ/mol (30%) off, and orders only 16 of 21 clear pairs rightly, so it doesn't predict selectivities. Its 22 activation energies are 30 kJ/mol (51%) too low on average. No molecule tested an oxidation, fluoride's attack on Si, or any bond of Si or Ge but Si–O, and nothing tested HfO₂, ZrO₂, a low-k film or any III–V compound but AlN. For Si–Si and Si–H bonds, ωB97M-V's barriers are 4 kJ/mol (5%) off on average against five etch rates of silicon, in baths with no oxidant. In our own tests, three new searches in place of the one, with an earlier and less thorough way of following them up, moved 102 barriers by 4 kJ/mol (6%) on average, 13 of them by over 10, and by at most 26. Converging and vibrating the structures again in a triple-zeta basis on every atom moved 21 smaller cases' barriers by 1.2 kJ/mol (1.4%) on average, and by at most 4. The forces leave out the grid's response. Adding it, on a finer grid, moved 34 structures' free energies by 0.3 kJ/mol on average (0.4% of a typical barrier), and by at most 3.", "separate_reactants": {"about": "The zero of every level is the cluster alone at 1 mol/L, and the etchant together with its waters at 55.3 mol/L, each in the continuum.", "cluster": {"centre": "Si2", "centre's_charge": 1.56, "centre's_neighbours": [{"atoms": "Si2–Si5", "group": "SiH₃, which leaves", "length_ang": 2.341, "bond_order": 0.9, "charge": 0.3}, {"atoms": "Si2–O1", "group": "OH", "length_ang": 1.649, "bond_order": 0.74, "charge": -0.91, "hydrogen_bonds_accepted": 0, "angle_from_the_leaving_atom": 114}, {"atoms": "Si2–O3", "group": "OH", "length_ang": 1.648, "bond_order": 0.76, "charge": -0.91, "hydrogen_bonds_accepted": 0, "angle_from_the_leaving_atom": 105}, {"atoms": "Si2–O4", "group": "OH", "length_ang": 1.649, "bond_order": 0.74, "charge": -0.91, "hydrogen_bonds_accepted": 0, "angle_from_the_leaving_atom": 114}], "highest_filled_eV": -10.131, "lowest_empty_eV": 0.69}, "etchant_with_its_waters": {"molecules": "H₂O", "highest_filled_eV": -11.678}}, "mechanism": "direct: no adduct of the new group was found to lie on the path", "lowest_path_found": [{"point": "the reactants' complex", "molecules": "Si₂H₆O₃ + H₂O", "free_energy_at_25_C_kJ_per_mol": {"ωB97M-V": 7.5, "PBE0-D3(BJ)": 4.8, "r²SCAN-D4": 4.4, "LC-ωPBE-D3(BJ)": 8.4, "CCSD(T)": 8.6, "ωB97M-V in C-PCM": 6.3}, "energy_without_thermal_terms_by_ωB97M-V_kJ_per_mol": -19.3, "centre": "Si2", "centre's_charge": 1.56, "centre's_neighbours": [{"atoms": "Si2–Si5", "group": "SiH₃, which leaves", "length_ang": 2.342, "bond_order": 0.9, "charge": 0.29}, {"atoms": "Si2–O1", "group": "OH", "length_ang": 1.637, "bond_order": 0.77, "charge": -0.94, "hydrogen_bonds_accepted": 0, "angle_from_the_leaving_atom": 113}, {"atoms": "Si2–O3", "group": "OH", "length_ang": 1.652, "bond_order": 0.73, "charge": -0.92, "hydrogen_bonds_accepted": 0, "angle_from_the_leaving_atom": 113}, {"atoms": "Si2–O4", "group": "OH", "length_ang": 1.652, "bond_order": 0.75, "charge": -0.92, "hydrogen_bonds_accepted": 0, "angle_from_the_leaving_atom": 105}]}, {"point": "saddle 1", "what": "Between the two ends of its descents, Si2–O6 forms, Si2–Si5 breaks and H13 moves from O6 to Si5.", "unstable_mode_per_cm": "283i", "that_mode_mostly_changes": ["Si5–H13"], "free_energy_at_25_C_kJ_per_mol": {"ωB97M-V": 146.6, "PBE0-D3(BJ)": 148.5, "r²SCAN-D4": 145.4, "LC-ωPBE-D3(BJ)": 163.8, "CCSD(T)": 159.5, "ωB97M-V in C-PCM": 150.4}, "energy_without_thermal_terms_by_ωB97M-V_kJ_per_mol": 119.5, "centre": "Si2", "centre's_charge": 1.87, "centre's_neighbours": [{"atoms": "Si2–Si5", "group": "SiH₃, which leaves", "length_ang": 3.13, "bond_order": 0.28, "charge": -0.2}, {"atoms": "Si2–O1", "group": "OH", "length_ang": 1.63, "bond_order": 0.78, "charge": -0.89, "hydrogen_bonds_accepted": 0, "angle_from_the_leaving_atom": 82}, {"atoms": "Si2–O3", "group": "OH", "length_ang": 1.631, "bond_order": 0.78, "charge": -0.89, "hydrogen_bonds_accepted": 0, "angle_from_the_leaving_atom": 82}, {"atoms": "Si2–O4", "group": "OH", "length_ang": 1.641, "bond_order": 0.73, "charge": -0.92, "hydrogen_bonds_accepted": 0, "angle_from_the_leaving_atom": 167}, {"atoms": "Si2–O6", "group": "OH₂", "length_ang": 1.773, "bond_order": 0.48, "charge": -0.67, "hydrogen_bonds_accepted": 0, "angle_from_the_leaving_atom": 75}], "other_changing_bonds": [{"atoms": "Si5–H13", "length_ang": 2.462, "bond_order": 0.09}]}, {"point": "the products' complex", "molecules": "SiH₄O₄ + SiH₄", "free_energy_at_25_C_kJ_per_mol": {"ωB97M-V": -102.1, "PBE0-D3(BJ)": -82.9, "r²SCAN-D4": -96.9, "LC-ωPBE-D3(BJ)": -88.9, "CCSD(T)": -97.0, "ωB97M-V in C-PCM": -104.5}, "energy_without_thermal_terms_by_ωB97M-V_kJ_per_mol": -124.6, "centre": "Si2", "centre's_charge": 1.96, "centre's_neighbours": [{"atoms": "Si2–Si5", "group": "SiH₄, which leaves", "length_ang": 4.138, "bond_order": 0, "charge": 0.58}, {"atoms": "Si2–O1", "group": "OH", "length_ang": 1.635, "bond_order": 0.75, "charge": -0.91, "hydrogen_bonds_accepted": 0}, {"atoms": "Si2–O3", "group": "OH", "length_ang": 1.634, "bond_order": 0.75, "charge": -0.91, "hydrogen_bonds_accepted": 0}, {"atoms": "Si2–O4", "group": "OH", "length_ang": 1.636, "bond_order": 0.75, "charge": -0.91, "hydrogen_bonds_accepted": 0}, {"atoms": "Si2–O6", "group": "OH", "length_ang": 1.635, "bond_order": 0.75, "charge": -0.92, "hydrogen_bonds_accepted": 0}]}], "barrier": {"at_25_C_kJ_per_mol": {"ωB97M-V": 146.6, "PBE0-D3(BJ)": 148.5, "r²SCAN-D4": 145.4, "LC-ωPBE-D3(BJ)": 163.8, "CCSD(T)": 159.5, "ωB97M-V in C-PCM": 150.4}, "range_over_the_methods_kJ_per_mol": 18.4, "that_range_as_percent_of_ωB97M-V's_barrier": 13, "by_ωB97M-V_it_runs": "from the separate reactants to saddle 1", "its_parts_by_ωB97M-V_kJ_per_mol": {"energy_in_a_vacuum": 128.8, "the_continuum": -9.3, "zero_point_energy": 3.3, "thermal_enthalpy": -1.9, "minus_T_times_entropy": 25.7}, "the_same_rise_by_the_structures'_B3LYP-D4_kJ_per_mol": 168.7}, "rates": [{"celsius": 25, "barrier_by_ωB97M-V_kJ_per_mol": 146.6, "log10_of_the_rate_per_second_in_pure_water": {"ωB97M-V": -12.9, "PBE0-D3(BJ)": -13.2, "r²SCAN-D4": -12.7, "LC-ωPBE-D3(BJ)": -15.9, "CCSD(T)": -15.2, "ωB97M-V in C-PCM": -13.6}}, {"celsius": 80, "barrier_by_ωB97M-V_kJ_per_mol": 151.6, "log10_of_the_rate_per_second_in_pure_water": {"ωB97M-V": -9.5, "PBE0-D3(BJ)": -9.8, "r²SCAN-D4": -9.4, "LC-ωPBE-D3(BJ)": -12.1, "CCSD(T)": -11.5, "ωB97M-V in C-PCM": -10.1}}, {"celsius": 160, "barrier_by_ωB97M-V_kJ_per_mol": 158.6, "log10_of_the_rate_per_second_in_pure_water": {"ωB97M-V": -6.2, "PBE0-D3(BJ)": -6.4, "r²SCAN-D4": -6.0, "LC-ωPBE-D3(BJ)": -8.2, "CCSD(T)": -7.7, "ωB97M-V in C-PCM": -6.6}}], "net_reaction": {"about": "That bond's reaction with the neutral reagent, between separate molecules in the continuum with no explicit water, each at 1 mol/L but for water, which is pure. Against eight measured equilibria, ωB97M-V's net reactions are 28 kJ/mol (109%) too favourable for the four in which HF replaces a borate's OH, and 6 (47%) off on average for the rest.", "smiles": "O + O[Si](O)(O)[SiH3] >> O[Si](O)(O)O + [SiH4]", "free_energy_at_25_C_kJ_per_mol": {"ωB97M-V": -129.6, "PBE0-D3(BJ)": -109.9, "r²SCAN-D4": -124.5, "LC-ωPBE-D3(BJ)": -115.9, "CCSD(T)": -125.7, "ωB97M-V in C-PCM": -133.7}, "energy_without_thermal_terms_by_ωB97M-V_kJ_per_mol": -115.5}, "other_saddles_or_held_points": {"about": "These are the structures' own B3LYP-D4 energies, with no thermal terms, above the reactants' complex. None is on the paths above.", "list": [{"between": ["the reactants' complex", "an adduct"], "is_a_saddle": true, "energy_kJ_per_mol": 100.9, "changing_bonds_ang": ["Si–O 2.02"]}, {"between": ["an adduct", "a side reaction's product"], "is_a_saddle": true, "energy_kJ_per_mol": 143.0, "changing_bonds_ang": ["Si–O 2.00", "O–H 1.34", "O–H 1.12"]}]}, "starts_in_the_search": 8225, "series": ["Si–SiH₃, with OH or SiH₃ on the centre, in which what changes is the number of SiH₃ groups on the centre", "Si–SiH₃, with H or OH on the centre, in which what changes is the number of OH groups on the centre", "Si–SiH₃, with OH or F on the centre, in which what changes is the number of F groups on the centre", "M(OH)₃–M′H₃, in which what changes is the elements M and M′", "Si(OH)₃ bound to a larger piece of Si or SiGe, in which what changes is the group that leaves", "Si(OH)₃ bound to a substituted Si, in which what changes is the group that leaves", "Si(OH)₃ bound to a dopant, in which what changes is the group that leaves", "Si(OH)₃–SiH₃ with each etchant"], "structures_ang": {"the separate cluster": ["O -1.732 -1.015 0.006", "Si -0.203 -0.495 -0.323", "O 0.936 -1.598 0.124", "O -0.298 -0.325 -1.960", "Si 0.374 1.481 0.791", "H -1.951 -1.254 0.920", "H 0.886 -2.505 -0.220", "H 0.492 -0.037 -2.441", "H 0.319 1.281 2.263", "H -0.574 2.564 0.421", "H 1.750 1.904 0.418"], "the reactants' complex": ["O 1.254 -0.398 -0.944", "Si 0.034 -1.025 -0.051", "O -0.220 -2.474 -0.804", "O 0.449 -1.238 1.534", "Si -1.864 0.346 -0.005", "O 1.949 2.153 -0.375", "H 1.532 0.533 -0.740", "H -0.867 -3.083 -0.419", "H 1.232 -1.769 1.751", "H -1.540 1.659 0.614", "H -2.349 0.587 -1.390", "H -2.962 -0.285 0.776", "H 2.168 2.260 0.564", "H 1.184 2.734 -0.513"], "saddle 1": ["O -1.598 -0.520 0.913", "Si 0.023 -0.385 1.020", "O 1.016 -1.509 0.379", "O 0.323 -0.495 2.629", "Si -0.279 0.460 -1.978", "O 0.581 1.297 0.961", "H -2.002 -0.411 0.038", "H 1.043 -1.593 -0.587", "H 0.317 -1.369 3.045", "H 0.035 1.663 -2.839", "H -1.736 0.245 -2.333", "H 0.365 -0.638 -2.798", "H 0.629 1.592 0.010", "H 1.284 1.664 1.540"], "the products' complex": ["O 0.558 -0.214 1.983", "Si -0.397 -1.058 0.959", "O 0.248 -1.253 -0.530", "O -0.590 -2.459 1.780", "Si 0.710 1.890 -1.727", "O -1.809 -0.312 0.608", "H 0.827 0.682 1.728", "H 1.142 -1.618 -0.606", "H -1.125 -3.161 1.381", "H 1.800 1.002 -2.195", "H 0.938 3.258 -2.258", "H 0.708 1.948 -0.245", "H -0.598 1.393 -2.214", "H -2.412 -0.098 1.336"]}, "run_times": ["search by a learned potential (OrbMol-v2) plus a model of solvation, 2 runs (11 to 14 atoms): 36 to 1,081 s each on 16 vCPUs (AMD EPYC).", "convergence of saddles, with the descents to their ends, by B3LYP-D4 in C-PCM water, in PySCF, 8 runs (14 atoms): 58 to 608 s each on 4 vCPUs (AMD EPYC, Intel Xeon).", "relaxation of the lowest candidates by B3LYP-D4 in C-PCM water, in PySCF, 6 runs (3 to 14 atoms): 15 to 211 s each on 4 vCPUs (AMD EPYC, Intel Xeon).", "vibrations by B3LYP-D4 in C-PCM water, in PySCF, 3 runs (14 atoms): 117 to 139 s each on 16 vCPUs (AMD EPYC, Intel Xeon).", "vibrations by B3LYP-D4 in C-PCM water, in PySCF, 4 runs (3 to 11 atoms): 7 to 167 s each on 4 vCPUs (AMD EPYC).", "search by a learned potential (OrbMol-v2) plus a model of solvation, 3 runs (3 to 9 atoms): 10 to 208 s each on 4 vCPUs (AMD EPYC).", "def2-TZVPD single points in PySCF, in four functionals in SMD water, and in ωB97M-V also in C-PCM and a vacuum, 7 runs (3 to 14 atoms): 18 to 170 s each on 4 vCPUs (AMD EPYC, Intel Xeon)."]}